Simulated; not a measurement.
{"formula": "LaAlO3", "space_group": "P-1", "property": "Bader charges", "method": {"name": "r²SCAN, with Bader's analysis of the density", "program": "our DFT code", "known_error": "In our tests on over 100 crystals, our DFT code's and VASP's mean charges of an element differed by 0.01 e in the median, and by about 0.3 e at most, in perchlorates, where our DFT code's match a calculation with all the electrons."}, "notes": ["Sites are numbered by element in the order of the structure's list, and are given only where an element's atoms differ by 0.05 e or more.", "A Bader charge is not an oxidation state: in a salt it's usually smaller, and in an alloy it also counts how the atoms share the space.", "Our own script averages the atoms' charges, and gives any maximum of the density on a bond between two like atoms of a non-metal or metalloid to those atoms.", "The remaining notes are on the crystal's structure and ground state.", "The gap in r²SCAN is typically 20 to 30% too narrow, by our tests."], "values": {"mean_charges_e": {"La": 2.19, "Al": 2.56, "O": -1.58}, "charges_of_unlike_sites_e": {"O1": -1.53, "O2": -1.53, "O3": -1.54, "O4": -1.55, "O5": -1.67, "O6": -1.56, "O7": -1.53, "O8": -1.66, "O9": -1.66}, "mean_basin_volumes_Å3": {"La": 19.4, "Al": 3.6, "O": 17.7}}, "structure": {"cell": {"a": 7.293, "b": 7.854, "c": 8.28, "alpha": 76.13, "beta": 82.82, "gamma": 88.98}, "sites": [["La", "2i", 0.0304, 0.2545, 0.4849], ["La", "2i", 0.2498, 0.4092, 0.824], ["La", "2i", 0.2846, 0.9169, 0.7942], ["Al", "2i", 0.2242, 0.0962, 0.1879], ["Al", "2i", 0.2415, 0.5438, 0.1844], ["Al", "2i", 0.4428, 0.758, 0.4053], ["O", "2i", 0.0098, 0.03, 0.3127], ["O", "2i", 0.031, 0.5684, 0.309], ["O", "2i", 0.2319, 0.1047, 0.9759], ["O", "2i", 0.2325, 0.6382, 0.9726], ["O", "2i", 0.2462, 0.3162, 0.2002], ["O", "2i", 0.2897, 0.7077, 0.5924], ["O", "2i", 0.314, 0.2312, 0.6043], ["O", "2i", 0.3967, 0.9736, 0.2913], ["O", "2i", 0.424, 0.6164, 0.2696]], "relaxed_in": "r²SCAN", "starting_structure": "a calculated one from the Materials Project"}, "ground_state": {"method": "r²SCAN", "program": "our DFT code", "energy_above_hull_meV_per_atom": 99, "magnetic_order": "none"}, "notes_on_the_results": {"notes": ["The remaining notes are on the crystal's structure and ground state.", "The crystal lies 99 meV per atom above another structure of this formula, a measured one (COD 1521190) in space group R-3c."]}, "run_times": {"this_property": ["Our DFT code, r²SCAN single point with Bader charges (30 atoms, 96 k-points): 28 s on 16 vCPUs (AMD EPYC)."]}}